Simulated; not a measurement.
{"formula": "CsMnBr3", "space_group": "P6_3/mmc", "property": "relaxed structure and ground state", "method": {"name": "RPBE", "program": "dft", "in_general": "The crystal is relaxed with density functional theory in a plane-wave PAW code, using RPBE, a GGA functional, with spin. DFT starts from a learned potential's guess (PET-MAD or PET-OMat) where that lies near the starting structure, and from the starting structure too where the guess goes far. A few collinear magnetic orders are tried wherever a moment survives, and the relaxation keeps the starting symmetry unless such an order lowers it. All this is at 0 K, for perfectly ordered crystals, without zero-point energy, spin–orbit coupling, a Hubbard U or long-range dispersion forces."}, "caution": "Some of these results are doubtful; see the notes after them.", "structure": {"cell": {"a": 8.208, "c": 6.721}, "sites": [["Cs", "2c", "1/3", "2/3", 0.25], ["Mn", "2a", 0, 0, 0], ["Br", "6h", 0.8479, 0.6958, 0.25]], "relaxed_in": "RPBE", "starting_structure": "a measured one from the Crystallography Open Database", "before_relaxation": {"space_group": "P6_3/mmc", "cell": {"a": 7.618, "c": 6.519}, "sites": [["Cs", "2c", "1/3", "2/3", 0.25], ["Mn", "2a", 0, 0, 0], ["Br", "6h", 0.847, 0.694, 0.25]]}}, "values": {"volume_Å3_per_atom": 39.21, "density_g_per_cm3": 3.62, "formation_energy_eV_per_atom": -1.288, "band_gap_eV": 2.49, "least_direct_gap_eV": 2.51, "magnetic_order": "antiferromagnetic", "net_spin_moment_μB_per_formula_unit": 0.0, "largest_atomic_spin_moment_μB": 4.45}, "measured": ["Measured at an unlisted temperature: a = 7.618 Å and c = 6.519 Å (Seifert and Dau, Zeitschrift für anorganische und allgemeine Chemie 391, 302, 1972; COD 1532232). The relaxed volume is 19.7% larger. In the measured cell, the relaxed fractional coordinates put every atom within 0.02 Å of its measured place."], "notes_on_the_results": {"notes": ["Relaxed CsMnBr₃: space group P6_3/mmc, 10 atoms in the primitive cell, 39.21 Å³ per atom, 3.62 g/cm³", "Neighbours: Cs has 12 Br (6 at 4.11 and 6 at 4.23 Å) [CsBr₁₂ anticuboctahedron]. Mn has 6 Br at 2.74 Å [MnBr₆ octahedron, angles 86 to 94°]. Br has 2 Mn at 2.74 Å (76° apart) and 4 Cs (2 at 4.11 and 2 at 4.23 Å). The shortest Mn–Mn distance is 3.36 Å.", "Formation energy: −1.288 eV per atom, from bcc Cs (space group Im-3m), α-Mn (space group I-43m, taken as ferrimagnetic, unlike the real metal) and solid Br₂ (space group Cmce).", "Magnetism: antiferromagnetic, with no net moment. Spins are opposed in all of the Mn–Mn pairs at 3.36 Å. The spins form alternating (001) layers, 3.4 Å apart. The moments within atomic spheres, whose radii are about 0.4 of each atom's shortest bond and so grow with it, are Mn ±4.45 μB.", "This is the lowest state found from 11 collinear starts. On the structure relaxed from parallel spins, rougher runs with fewer k-points give the states these energies in meV per Mn, by the share of Mn–Mn pairs that are opposed: all at 3.39 Å and 2/3 at 8.20 Å, −31; this order (all at 3.39 Å and none at 8.20 Å), −31; half at 3.39 Å and 2/3 at 8.20 Å, −16.7; half at 3.39 Å and none at 8.20 Å, −16.2; parallel, 0. With each relaxed and with the full k-points, this state lies 32 meV per Mn below parallel spins. The order that is lowest in the list has no final run to set against this one, so the pattern of the opposed spins is in doubt. The list leaves out further states, from −0.9 up.", "Band gap (RPBE): 2.49 eV, indirect, from Γ to A. The least direct gap is 2.51 eV, at A."], "on_the_method": {"caveats": ["The order that is lowest in the list has no final run to set against this one, so the pattern of the opposed spins is in doubt."]}}, "run_times": {"this_calculation": ["RPBE single point, 16 runs (spin-polarised): from 5 s (10 atoms, 80 k-points, light settings) to 48 s (20 atoms, 32 k-points, light settings) on 4 vCPUs, summing to 4.3 min.", "RPBE relaxation, 3 runs (10 atoms, 36 k-points, spin-polarised): from 28 s to 53 s (both of those: 6 steps) on 4 vCPUs, summing to 2.1 min.", "RPBE relaxation, 2 runs (10 atoms, 150 k-points, spin-polarised, 2 steps): 10 to 28 s each on 16 vCPUs (AMD EPYC).", "RPBE single point with band energies, 2 runs (10 atoms, 150 k-points, spin-polarised): 12 s (bands at 28 k-points) and 33 s (bands at 52 k-points) on 16 vCPUs (Intel Xeon).", "Together these used 48 vCPU-minutes."]}}